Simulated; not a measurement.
{"formula": "HfZrN2", "space_group": "P6_3/mmc", "property": "shifts of the vibrations at Γ with pressure", "method": {"name": "harmonic modes at Γ, from force constants by perturbation theory in r²SCAN, in cells with 2% less and more volume, with the shape and atoms relaxed", "program": "The DFT code, with our own scripts for the modes and their slopes", "known_error": "In our only test on a metal, Sb, the slope was nearly twice the measured one, while in 14 insulators without moments, half of 62 measured slopes, all under 10 cm⁻¹ per GPa, were met within 0.4."}, "notes": ["A Grüneisen parameter is −d ln ν/d ln V, and a slope is that times the frequency over the bulk modulus, both at zero pressure and 0 K.", "In our tests, two codes' Grüneisen parameters differed by up to 0.15 for lines above 170 cm⁻¹, and mostly by up to 0.4 for those from 90 to 150, and none under 90 was compared. For a line near 90 cm⁻¹ that pressure softens fast, they were −5.9 and −4.4.", "In our tests on 20 non-magnetic metals in r²SCAN, 1.5 times the k-points along each axis changed the highest line's Grüneisen parameter by 3% or less in 18, and by 10 and 14% in the other two.", "The k-points can move a metal's low modes far: in our tests a denser mesh raised one by half in one metal, and made a large imaginary one real in another.", "The values leave out spin–orbit coupling."], "caution": "Some of these results are doubtful; see the notes after them.", "structure": {"cell": {"a": 3.193, "c": 10.766}, "sites": [["Hf", "2a", 0, 0, 0], ["Zr", "2c", "1/3", "2/3", 0.25], ["N", "4f", "1/3", "2/3", 0.6151]], "relaxed_in": "r²SCAN", "starting_structure": "a calculated one from the Alexandria database"}, "values": {"highest_mode_slope_cm-1_per_GPa": 3.2, "highest_mode_gruneisen_parameter": 1.42, "least_gruneisen_parameter_of_modes_from_50_cm-1": 1.4, "modes": [{"frequency_cm-1": 80, "symmetry": "E2u", "allowed_in": "neither Raman nor infrared", "gruneisen_parameter": 2.5, "slope_cm-1_per_GPa": 0.8, "kinetic_energy_and_motion": "Hf 96%"}, {"frequency_cm-1": 141, "symmetry": "E1u", "allowed_in": "infrared", "gruneisen_parameter": 2.5, "slope_cm-1_per_GPa": 1.4, "kinetic_energy_and_motion": "Zr 61%, Hf 37%"}, {"frequency_cm-1": 143, "symmetry": "E2g", "allowed_in": "Raman", "gruneisen_parameter": 1.9, "slope_cm-1_per_GPa": 1.0, "kinetic_energy_and_motion": "Zr 96%"}, {"frequency_cm-1": 163, "symmetry": "B2u", "allowed_in": "neither Raman nor infrared", "gruneisen_parameter": 1.4, "slope_cm-1_per_GPa": 0.9, "kinetic_energy_and_motion": "Hf 95%"}, {"frequency_cm-1": 190, "symmetry": "A2u", "allowed_in": "infrared", "gruneisen_parameter": 1.9, "slope_cm-1_per_GPa": 1.4, "kinetic_energy_and_motion": "Zr 58%, Hf 38%"}, {"frequency_cm-1": 223, "symmetry": "B1g", "allowed_in": "neither Raman nor infrared", "gruneisen_parameter": 1.53, "slope_cm-1_per_GPa": 1.3, "kinetic_energy_and_motion": "Zr 97%"}, {"frequency_cm-1": 464, "symmetry": "E2u", "allowed_in": "neither Raman nor infrared", "gruneisen_parameter": 2.03, "slope_cm-1_per_GPa": 3.6, "kinetic_energy_and_motion": "N 96%; stretches Hf–N and Zr–N"}, {"frequency_cm-1": 474, "symmetry": "E1u", "allowed_in": "infrared", "gruneisen_parameter": 2.1, "slope_cm-1_per_GPa": 3.8, "kinetic_energy_and_motion": "N 89%; stretches Hf–N and Zr–N"}, {"frequency_cm-1": 486, "symmetry": "A2u", "allowed_in": "infrared", "gruneisen_parameter": 2.2, "slope_cm-1_per_GPa": 4.1, "kinetic_energy_and_motion": "N 87%; stretches Zr–N and Hf–N"}, {"frequency_cm-1": 523, "symmetry": "E2g", "allowed_in": "Raman", "gruneisen_parameter": 1.63, "slope_cm-1_per_GPa": 3.2, "kinetic_energy_and_motion": "N 96%; stretches Zr–N and Hf–N"}, {"frequency_cm-1": 529, "symmetry": "E1g", "allowed_in": "Raman", "gruneisen_parameter": 1.56, "slope_cm-1_per_GPa": 3.1, "kinetic_energy_and_motion": "N 100%; stretches Hf–N and Zr–N"}, {"frequency_cm-1": 563, "symmetry": "B1g", "allowed_in": "neither Raman nor infrared", "gruneisen_parameter": 1.4, "slope_cm-1_per_GPa": 3.0, "kinetic_energy_and_motion": "N 97%; stretches Zr–N and Hf–N"}, {"frequency_cm-1": 580, "symmetry": "A1g", "allowed_in": "Raman", "gruneisen_parameter": 1.52, "slope_cm-1_per_GPa": 3.4, "kinetic_energy_and_motion": "N 100%; stretches Zr–N and Hf–N"}, {"frequency_cm-1": 586, "symmetry": "B2u", "allowed_in": "neither Raman nor infrared", "gruneisen_parameter": 1.42, "slope_cm-1_per_GPa": 3.2, "kinetic_energy_and_motion": "N 95%; stretches Hf–N and Zr–N"}], "bulk_modulus_GPa": 262, "percent_change_of_axes_for_1_percent_of_volume": {"a": 0.33, "c": 0.34}}, "ground_state": {"method": "r²SCAN", "program": "dft", "energy_above_hull_meV_per_atom": 0, "magnetic_order": "none"}, "notes_on_the_results": {"notes": ["If it's really a metal, free electrons largely hide the infrared lines.", "A separate calculation of its harmonic spectrum, by frozen waves, found no imaginary mode at its own wavevectors.", "The remaining notes are on the crystal's structure and ground state.", "The ground state's bands, in r²SCAN, touch or overlap only slightly, and that functional can close a real gap."]}, "run_times": {"this_property": ["r²SCAN relaxation in a fixed cell, 5 runs (8 atoms, 1,280 k-points): from 9 s (1 step) to 12 s (3 steps) on 16 vCPUs (Intel Xeon), summing to 54 s.", "r²SCAN DFPT Γ-point phonons with their ground state, 3 runs (8 atoms, 1,280 k-points): 4.7 to 6.2 min each on 16 vCPUs (Intel Xeon), summing to 16 min.", "Together these used 4.5 vCPU-hours."]}}